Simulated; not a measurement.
{"formula": "Na2ZnSi2O6", "space_group": "Fdd2", "property": "electric field gradients and quadrupole couplings", "method": {"name": "r²SCAN", "program": "dft", "known_error": "In our tests on 74 crystals, 83 quadrupole couplings of various elements lay typically 10% from the measured ones, and within 25% four times in five, though small ones can be far off."}, "notes": ["The gradients are for atoms at rest. Vzz is the tensor's principal value of largest size. A coupling is the size of eQVzz/h, for the isotope's tabulated quadrupole moment Q (Stone, IAEA, INDC(NDS)-0833, 2021). A site's number counts its element's sites in the structure's order.", "The remaining notes are on the crystal's structure and ground state.", "The gap in r²SCAN is typically 20 to 30% too narrow, by our tests."], "structure": {"cell": {"a": 7.11, "b": 21.394, "c": 7.393}, "sites": [["Na", "16b", 0.0178, 0.1726, 0], ["Zn", "8a", 0, 0, 0.0242], ["Si", "16b", 0.0357, 0.1668, 0.548], ["O", "16b", 0.0275, 0.2677, 0.1326], ["O", "16b", 0.0473, 0.4216, 0.6524], ["O", "16b", 0.0963, 0.1184, 0.7143]], "relaxed_in": "r²SCAN", "starting_structure": "a measured one from the Crystallography Open Database"}, "values": {"sites": {"Na": {"Vzz_1e21_V_per_m2": -1.13, "asymmetry": 0.78, "Vzz_axis": "at 12° to its shortest bond (to O)", "isotope": "23Na", "quadrupole_coupling_size_MHz": 2.83, "highest_NQR_line_MHz": 1.55}, "Zn": {"Vzz_1e21_V_per_m2": 2.62, "asymmetry": 0.54, "isotope": "67Zn", "quadrupole_coupling_size_MHz": 7.72, "highest_NQR_line_MHz": 2.2}, "Si": {"Vzz_1e21_V_per_m2": -3.43, "asymmetry": 0.74}, "O1": {"Vzz_1e21_V_per_m2": 5.92, "asymmetry": 0.38, "isotope": "17O", "quadrupole_coupling_size_MHz": 3.66, "highest_NQR_line_MHz": 1.07}, "O2": {"Vzz_1e21_V_per_m2": 5.4, "asymmetry": 0.63, "isotope": "17O", "quadrupole_coupling_size_MHz": 3.34, "highest_NQR_line_MHz": 0.94}, "O3": {"Vzz_1e21_V_per_m2": 8.14, "asymmetry": 0.39, "isotope": "17O", "quadrupole_coupling_size_MHz": 5.04, "highest_NQR_line_MHz": 1.47}}}, "ground_state": {"method": "r²SCAN", "program": "dft", "energy_above_hull_meV_per_atom": 0, "magnetic_order": "none"}, "run_times": {"this_property": ["r²SCAN single point with electric field gradients (22 atoms, 135 k-points): 26 s on 4 vCPUs (AMD EPYC)."]}}